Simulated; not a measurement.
{"case": "Ni as an interstitial at the interface of SiO₂ on Si(001), model with a dimer", "method": "The results below are calculated by density functional theory, and not measured. Each follows the name of its functional. The learned potential PET-MAD relaxed 326 starting structures. From its lowest, the roomiest holes and displacements of the best, r²SCAN in our DFT code (PAW, 500 eV, Gaussian smearing of 0.1 eV) relaxed 40 to 0.02 eV/Å on a shifted 3×3 k-mesh, and gave the listed sites' values on 6×6. The slab has a dipole correction. Its two ends are held, at the distance that PET-MAD's relaxation or else the clean cell gave, unless r²SCAN's stress across it was over 0.3 GPa and so reset that. HSE06, also in our DFT code, ran on the whole cell at r²SCAN's structures. Its value is its difference from r²SCAN on 3×3, added to r²SCAN's. Taking that on 2×2 instead moves the energies and shifts that are given by up to 0.01 eV. For the lower density, only each region's lowest site, and any undistorted rival of a distorted one, were relaxed again by r²SCAN in a wider cell, with spin where they had it and values on 2×2. The meshes leave a change of under about 0.03 eV between the densities unresolved. A site has spin only where a moment is given. Nothing has spin–orbit coupling.", "check_against_measurements": "This method failed its check against measurements: at Si/SiO₂, r²SCAN missed six segregation energies from silicon's interior by 0.46 eV (root mean square), binding all five donors and acceptors 0.4 to 0.5 eV too weakly, and HSE06 did no better. Four energies that involve the oxide's interior put the dopant 2.5 to 4.6 eV too high there, and five potential steps missed measured changes in the band offset, mostly at unknown densities of dopant, by 1.06 eV, against 0.64 eV for guessing no change. No measurement tested the offsets themselves, which site is lowest, or any interface but SiO₂ on Si and on SiC.", "numerical_checks": "In 13 cases at insulators, r²SCAN single points in VASP came within 0.06 eV of our DFT code's for one segregation energy each and any shift, and a finer k-mesh moved those by up to 0.03 eV. A longer search found one lower site for that energy, of N by 0.18 eV, and a form of Se in Si that only a dense sheet can take.", "limits": "This is one ordered interface at 0 K, with one dopant atom in each cell. It has no steps, dislocations, vacancies, clusters or second phases, which can dominate a real sample, and nothing tests whether so much of the dopant would dissolve.", "interface": "Calculated figures here are r²SCAN's, unless another method is named. The slab has 29 Å of Si(001), at r²SCAN's lattice constant (a = 5.444 Å), under 14 Å of SiO₂. The oxide is one small network of SiO₄ tetrahedra, of about 2.2 g/cm³ on average, which stands in for the glass but repeats with the cell. The middle of its widest cage is about 2.9 Å from the nearest atom. No bond dangles, and hydrogen closes both outer faces. The cell has four Si atoms that bond both to O and to the semiconductor, with which they are counted. They lie in one plane, and of them two have one O neighbour and two have two O neighbours. One O atom bridges two of them. Two of them form a dimer. It is from 288 networks that were annealed by switching bonds under a model of springs. Of the denser ones with this bonding, the learned potential PET-MAD picked and annealed four of low energy, and r²SCAN's energies chose among those. A real interface has many local structures, and this is only one. It was relaxed in r²SCAN with its top free, and its outer atoms at both ends are held from then on. Two dozen coolings of 3 ps with PET-MAD, which began at 700 to 1900 K, all returned to it.", "definitions": "The segregation energy is that of the cell with Ni on the lowest site found at the interface, less that with it on the lowest found in one side's interior, both as an interstitial. It is negative where the dopant prefers the interface, which reaches from about 3.9 Å under the boundary to 4.0 Å over it. The boundary is the height at which Si, below, meets SiO₂. The energies in sites count from that lowest site at the interface. Every cell is neutral and has one dopant, so in an interior too the dopants form a sheet. Its carriers can pass to the other side, 1 to 2 nm away, so that reference isn't a bulk crystal's at a set Fermi level. The shift, or potential step, is the rise that the dopant gives to the bands of SiO₂ against those of Si, from the electrostatic potential at each side's deep atoms. Ni was also tried in place of O or Si, with DFT only where the potential put that near the lowest. Sites that replace different atoms are compared at the chemical potentials that the crystals Si and SiO₂ set, which is the oxygen-poor limit, with silica or germania in the quartz form.", "warnings": ["Some of these results are doubtful; see the notes after them."], "dopant_density_in_1e14_per_cm2": 1.69, "segregation_energy_eV": {"from the interior of Si": {"r2SCAN": -0.22, "HSE06": -0.21}, "from the interior of SiO₂": {"r2SCAN": null, "HSE06": null}}, "potential_step_eV": {"r2SCAN": -0.02, "HSE06": -0.02}, "lowest_site_at_the_interface": {"relaxed_in": "r2SCAN", "place": "the interface", "sort": "as an interstitial", "height_over_the_boundary_A": -2.4, "neighbours": "6 Si at 2.29 to 2.41 Å"}, "partition_energy_eV": {"inside SiO₂ less inside Si": {"r2SCAN": null, "HSE06": null}}, "at_a_lower_density_in_r2SCAN": {"dopant_density_in_1e14_per_cm2": 0.42, "segregation_energy_eV": {"from the interior of Si": -0.23, "from the interior of SiO₂": null}, "potential_step_eV": -0.01, "neighbours_at_the_interface": "6 Si at 2.29 to 2.41 Å"}, "over_all_sorts_of_site_in_r2SCAN": {"lowest_sort": {"at the interface": "in place of O", "inside Si": "as an interstitial"}, "segregation_energy_eV": {"from the interior of Si": -0.49}, "potential_step_eV": -0.03}, "sites": [{"relaxed_in": "r2SCAN", "place": "the interior of Si", "sort": "as an interstitial", "height_over_the_boundary_A": -13.6, "neighbours": "6 Si at 2.29 to 2.36 Å", "counts_as_the_interface": false, "energy_eV": {"r2SCAN": 0.22}}, {"relaxed_in": "r2SCAN", "place": "the interior of Si", "sort": "as an interstitial", "height_over_the_boundary_A": -13.3, "neighbours": "6 Si at 2.29 to 2.36 Å", "counts_as_the_interface": false, "energy_eV": {"r2SCAN": 0.22, "HSE06": 0.21}}, {"relaxed_in": "r2SCAN", "place": "the interface", "sort": "as an interstitial", "height_over_the_boundary_A": -3.7, "neighbours": "6 Si at 2.27 to 2.38 Å", "counts_as_the_interface": true, "energy_eV": {"r2SCAN": 0.14}, "potential_step_eV": {"r2SCAN": -0.02}}, {"relaxed_in": "r2SCAN", "place": "the interface", "sort": "as an interstitial", "height_over_the_boundary_A": -3.7, "neighbours": "6 Si at 2.28 to 2.39 Å", "counts_as_the_interface": true, "energy_eV": {"r2SCAN": 0.12}, "potential_step_eV": {"r2SCAN": 0.0}}, {"relaxed_in": "r2SCAN", "place": "the interface", "sort": "as an interstitial", "height_over_the_boundary_A": -2.4, "neighbours": "6 Si at 2.29 to 2.37 Å", "counts_as_the_interface": true, "energy_eV": {"r2SCAN": 0.04, "HSE06": 0.04}, "potential_step_eV": {"r2SCAN": -0.03, "HSE06": -0.02}}, {"relaxed_in": "r2SCAN", "place": "the interface", "sort": "as an interstitial", "height_over_the_boundary_A": -2.4, "neighbours": "6 Si at 2.29 to 2.41 Å", "counts_as_the_interface": true, "energy_eV": {"r2SCAN": 0.0, "HSE06": 0.0}, "potential_step_eV": {"r2SCAN": -0.02, "HSE06": -0.02}}, {"relaxed_in": "r2SCAN", "place": "the interface", "sort": "in place of O", "height_over_the_boundary_A": -1.1, "neighbours": "7 Si at 2.20 to 2.37 Å", "replaces_atom": 137, "moved_off_that_site_A": 2.2, "largest_move_of_another_atom_A": 0.8, "counts_as_the_interface": true, "energy_eV": {"r2SCAN": -0.27, "HSE06": -0.18}, "potential_step_eV": {"r2SCAN": -0.03, "HSE06": -0.03}}, {"relaxed_in": "r2SCAN", "place": "the interior of SiO₂", "sort": "as an interstitial", "height_over_the_boundary_A": 5.5, "neighbours": "2 O at 1.85 to 1.95 Å and 1 Si at 2.13 Å", "largest_move_of_another_atom_A": 0.7, "counts_as_the_interface": false, "energy_eV": {"r2SCAN": 3.05, "HSE06": 2.74}, "raises_the_upper_ends_levels_against_the_lowers_by_eV": {"r2SCAN": -0.35}}, {"relaxed_in": "r2SCAN", "place": "the interior of SiO₂", "sort": "in place of O", "height_over_the_boundary_A": 6.2, "neighbours": "2 Si at 2.14 to 2.15 Å and 1 O at 2.16 Å", "replaces_atom": 130, "moved_off_that_site_A": 1.1, "counts_as_the_interface": false, "energy_eV": {"r2SCAN": 1.86}, "raises_the_upper_ends_levels_against_the_lowers_by_eV": {"r2SCAN": 0.74}}], "change_in_an_electrons_potential_energy": {"about": "In r²SCAN, with the dopant on that lowest site: the median over the other atoms in slices of 4 Å, against the deep atoms of Si.", "height_over_the_boundary_A": [-29, -26, -22, -18, -14, -10, -6, -2, 2, 6, 10, 13], "eV": [0.0, 0.0, 0.0, 0.0, 0.0, 0.0, 0.0, -0.04, -0.04, -0.03, -0.02, -0.02]}, "why_null": ["For r²SCAN's segregation energy from SiO₂, HSE06's segregation energy from SiO₂, r²SCAN's partition energy, HSE06's partition energy and the lower density's energy from SiO₂: such values for the interior of SiO₂ missed measurements by 2.5 eV or more, so the calculated energies in the oxide are given only in sites."], "structures": {"about": "Cartesian positions in Å, both relaxed in r²SCAN. The doped one has the lowest site at the interface, and began from PET-MAD's relaxed structure. Atoms count from 1.", "cell": [[7.6995, 0.0, 0.0], [0.0, 7.6995, 0.0], [0.0, 0.0, 58.105]], "boundary_z": 36.54, "held_atoms": [81, 82, 83, 84, 85, 86, 87, 88, 89, 90, 91, 92, 93, 94, 95, 96, 98, 99, 109, 112, 116, 117, 118, 119, 120, 128, 148, 150, 154, 157], "clean": ["Si 3.830 1.263 35.809", "Si 3.922 6.500 35.862", "Si 7.615 1.590 35.903", "Si 0.097 6.150 36.073", "Si 5.727 1.867 34.569", "Si 5.851 5.806 34.713", "Si 1.895 1.874 34.628", "Si 1.983 5.842 34.683", "Si 5.769 3.874 33.346", "Si 5.833 7.651 33.209", "Si 1.900 7.689 33.209", "Si 1.948 3.868 33.367", "Si 3.854 3.864 31.965", "Si 3.865 7.675 31.903", "Si 0.016 7.686 31.830", "Si 0.014 3.861 31.989", "Si 3.871 1.935 30.589", "Si 3.849 5.754 30.554", "Si 0.018 1.961 30.566", "Si 0.008 5.734 30.543", "Si 5.786 1.942 29.212", "Si 5.777 5.752 29.196", "Si 1.948 1.938 29.214", "Si 1.933 5.751 29.187", "Si 5.779 3.843 27.824", "Si 5.786 0.001 27.861", "Si 1.934 0.001 27.857", "Si 1.942 3.838 27.823", "Si 3.860 3.843 26.462", "Si 3.860 0.000 26.494", "Si 0.009 0.000 26.492", "Si 0.010 3.842 26.474", "Si 3.859 1.914 25.115", "Si 3.860 5.779 25.120", "Si 0.007 1.916 25.118", "Si 0.010 5.775 25.125", "Si 5.783 1.917 23.755", "Si 5.785 5.775 23.761", "Si 1.932 1.917 23.757", "Si 1.933 5.776 23.761", "Si 5.782 3.848 22.401", "Si 5.784 7.695 22.393", "Si 1.931 7.696 22.394", "Si 1.932 3.848 22.402", "Si 3.857 3.848 21.040", "Si 3.857 7.696 21.035", "Si 0.007 7.696 21.033", "Si 0.007 3.848 21.040", "Si 3.856 1.923 19.677", "Si 3.856 5.771 19.675", "Si 0.006 1.924 19.676", "Si 0.006 5.770 19.675", "Si 5.780 1.924 18.315", "Si 5.780 5.772 18.315", "Si 1.931 1.924 18.315", "Si 1.931 5.772 18.314", "Si 5.779 3.848 16.953", "Si 5.779 7.698 16.955", "Si 1.930 7.698 16.955", "Si 1.930 3.848 16.953", "Si 3.854 3.848 15.593", "Si 3.854 7.698 15.594", "Si 0.004 7.698 15.594", "Si 0.004 3.848 15.593", "Si 3.853 1.923 14.232", "Si 3.853 5.774 14.233", "Si 0.003 1.923 14.233", "Si 0.003 5.774 14.233", "Si 5.778 1.924 12.872", "Si 5.778 5.774 12.872", "Si 1.928 1.924 12.872", "Si 1.928 5.774 12.872", "Si 5.777 3.849 11.512", "Si 5.777 7.699 11.512", "Si 1.927 7.699 11.512", "Si 1.927 3.849 11.512", "Si 3.851 3.850 10.153", "Si 3.851 7.699 10.153", "Si 0.002 7.699 10.153", "Si 0.002 3.850 10.153", "Si 3.850 1.925 8.796", "Si 3.850 5.775 8.796", "Si 0.000 1.925 8.796", "Si 0.000 5.775 8.796", "Si 5.775 1.925 7.435", "Si 5.775 5.775 7.435", "Si 1.925 1.925 7.435", "Si 1.925 5.775 7.435", "H 5.775 0.771 6.500", "H 5.775 3.079 6.500", "H 5.775 6.929 6.500", "H 5.775 4.621 6.500", "H 1.925 3.079 6.500", "H 1.925 0.771 6.500", "H 1.925 4.621 6.500", "H 1.925 6.929 6.500", "Si 1.109 3.950 45.165", "Si 5.437 2.076 50.558", "Si 6.949 4.697 50.034", "Si 6.083 6.039 40.873", "Si 1.454 1.525 43.105", "Si 0.910 3.079 47.998", "Si 0.794 5.236 39.064", "Si 4.507 4.910 42.997", "Si 0.337 2.248 38.774", "Si 6.511 1.343 41.305", "Si 6.026 1.675 47.496", "Si 2.618 6.668 44.415", "Si 4.145 6.074 49.707", "Si 3.233 1.539 38.738", "Si 3.758 6.263 38.941", "Si 2.687 3.305 50.398", "Si 4.495 6.831 46.813", "Si 5.667 4.126 45.659", "Si 3.756 2.657 41.415", "H 1.689 3.427 51.462", "H 5.934 0.977 51.385", "H 3.866 7.063 50.750", "H 0.195 5.395 50.906", "O 5.722 5.689 49.702", "O 1.626 0.108 43.859", "O 2.267 5.815 39.336", "O 0.057 1.557 42.300", "O 5.256 5.469 46.432", "O 1.645 3.619 46.664", "O 5.381 2.872 46.626", "O 0.824 3.659 39.358", "O 6.391 3.371 50.792", "O 7.639 1.843 47.582", "O 3.809 6.324 43.363", "O 2.680 1.639 42.053", "O 7.213 4.153 45.229", "O 4.766 4.022 44.323", "O 5.286 2.279 41.771", "O 5.909 5.144 42.211", "O 3.597 2.680 39.808", "O 7.659 0.040 36.420", "O 3.922 0.153 39.166", "O 1.478 2.738 44.167", "O 6.929 1.640 39.766", "O 3.807 1.986 37.297", "O 3.997 5.891 37.389", "O 3.793 6.695 48.260", "O 3.478 4.116 42.036", "O 7.508 5.894 40.150", "O 7.686 4.257 48.649", "O 0.274 5.459 37.543", "O 3.237 4.766 49.974", "O 4.905 5.593 39.848", "O 2.010 2.610 49.087", "O 5.631 0.280 46.811", "O 3.315 7.191 45.774", "O 7.456 2.463 37.278", "O 3.904 2.405 50.969", "O 5.945 7.550 41.372", "O 1.779 5.318 44.667", "O 5.423 1.689 48.990", "O 1.633 1.280 38.684"], "doped": ["Si 3.828 1.233 35.770", "Si 3.928 6.480 35.845", "Si 7.612 1.552 35.925", "Si 0.096 6.119 36.140", "Si 5.748 1.835 34.564", "Si 5.914 5.805 34.707", "Si 1.871 1.849 34.627", "Si 1.912 5.861 34.675", "Si 5.825 3.832 33.337", "Si 5.854 7.636 33.196", "Si 1.881 7.688 33.190", "Si 1.911 3.841 33.373", "Si 3.858 3.884 31.955", "Si 3.868 7.661 31.911", "Si 0.015 7.713 31.796", "Si 0.028 3.893 31.942", "Si 3.874 1.933 30.609", "Si 3.852 5.762 30.530", "Si 0.020 1.984 30.533", "Si 0.013 5.766 30.505", "Si 5.776 1.957 29.200", "Si 5.775 5.767 29.167", "Si 1.964 1.950 29.203", "Si 1.942 5.767 29.157", "Si 5.776 3.853 27.803", "Si 5.785 0.020 27.838", "Si 1.941 0.020 27.833", "Si 1.950 3.847 27.803", "Si 3.862 3.856 26.434", "Si 3.864 0.014 26.465", "Si 0.011 0.017 26.472", "Si 0.012 3.850 26.456", "Si 3.861 1.927 25.086", "Si 3.862 5.791 25.093", "Si 0.009 1.930 25.092", "Si 0.012 5.787 25.107", "Si 5.786 1.929 23.727", "Si 5.789 5.786 23.736", "Si 1.934 1.929 23.729", "Si 1.933 5.787 23.736", "Si 5.785 3.859 22.372", "Si 5.787 7.705 22.365", "Si 1.932 7.706 22.366", "Si 1.934 3.859 22.374", "Si 3.859 3.858 21.010", "Si 3.859 7.704 21.006", "Si 0.009 7.705 21.002", "Si 0.009 3.857 21.008", "Si 3.858 1.932 19.647", "Si 3.857 5.780 19.644", "Si 0.008 1.933 19.644", "Si 0.008 5.779 19.642", "Si 5.781 1.931 18.283", "Si 5.782 5.779 18.281", "Si 1.933 1.931 18.283", "Si 1.933 5.779 18.281", "Si 5.780 3.854 16.918", "Si 5.780 7.705 16.920", "Si 1.931 7.705 16.920", "Si 1.931 3.854 16.918", "Si 3.855 3.853 15.556", "Si 3.855 7.704 15.557", "Si 0.006 7.704 15.557", "Si 0.006 3.853 15.557", "Si 3.854 1.928 14.194", "Si 3.854 5.778 14.194", "Si 0.004 1.928 14.194", "Si 0.004 5.778 14.195", "Si 5.778 1.927 12.832", "Si 5.778 5.777 12.832", "Si 1.929 1.927 12.832", "Si 1.929 5.777 12.832", "Si 5.777 3.852 11.470", "Si 5.777 7.701 11.470", "Si 1.927 7.701 11.470", "Si 1.927 3.852 11.470", "Si 3.852 3.850 10.109", "Si 3.852 7.700 10.109", "Si 0.002 7.700 10.109", "Si 0.002 3.850 10.109", "Si 3.850 1.925 8.750", "Si 3.850 5.775 8.750", "Si 0.000 1.925 8.750", "Si 0.000 5.775 8.750", "Si 5.775 1.925 7.389", "Si 5.775 5.775 7.389", "Si 1.925 1.925 7.389", "Si 1.925 5.775 7.389", "H 5.775 0.771 6.455", "H 5.775 3.079 6.455", "H 5.775 6.929 6.455", "H 5.775 4.621 6.455", "H 1.925 3.079 6.455", "H 1.925 0.771 6.455", "H 1.925 4.621 6.455", "H 1.925 6.929 6.455", "Si 1.105 3.938 45.158", "Si 5.437 2.076 50.558", "Si 6.949 4.697 50.034", "Si 6.110 6.006 40.884", "Si 1.453 1.514 43.099", "Si 0.908 3.076 47.998", "Si 0.823 5.188 39.111", "Si 4.502 4.885 42.991", "Si 0.339 2.209 38.787", "Si 6.508 1.310 41.308", "Si 6.027 1.665 47.497", "Si 2.620 6.654 44.408", "Si 4.145 6.074 49.707", "Si 3.238 1.489 38.737", "Si 3.785 6.226 38.945", "Si 2.687 3.305 50.398", "Si 4.501 6.818 46.810", "Si 5.663 4.110 45.654", "Si 3.754 2.633 41.395", "H 1.689 3.427 51.462", "H 5.934 0.977 51.385", "H 3.866 7.063 50.750", "H 0.195 5.395 50.906", "O 5.722 5.689 49.702", "O 1.633 0.099 43.856", "O 2.311 5.735 39.355", "O 0.049 1.543 42.305", "O 5.261 5.454 46.432", "O 1.638 3.613 46.660", "O 5.380 2.856 46.621", "O 0.819 3.610 39.400", "O 6.391 3.371 50.792", "O 7.639 1.837 47.585", "O 3.803 6.301 43.350", "O 2.667 1.626 42.033", "O 7.208 4.133 45.215", "O 4.751 4.004 44.324", "O 5.278 2.245 41.761", "O 5.911 5.108 42.216", "O 3.604 2.651 39.785", "O 7.657 0.009 36.469", "O 3.915 0.112 39.209", "O 1.483 2.729 44.159", "O 6.927 1.586 39.765", "O 3.818 1.891 37.286", "O 4.004 5.893 37.383", "O 3.794 6.688 48.256", "O 3.482 4.095 42.016", "O 7.557 5.868 40.202", "O 7.685 4.254 48.649", "O 0.285 5.419 37.596", "O 3.237 4.766 49.974", "O 4.962 5.562 39.823", "O 2.010 2.610 49.087", "O 5.637 0.266 46.815", "O 3.325 7.173 45.764", "O 7.463 2.444 37.290", "O 3.904 2.405 50.969", "O 5.954 7.514 41.389", "O 1.771 5.310 44.662", "O 5.423 1.689 48.990", "O 1.636 1.244 38.684", "Ni 3.887 4.815 34.179"]}, "notes_on_the_results": {"warnings": ["At the interface r²SCAN puts Ni 0.27 eV lower in place of O, so the main values aren't those of its lowest site."]}, "run_times": ["r²SCAN relaxation in our DFT code, 46 runs (158 to 159 atoms): 87 to 1,998 s each on 16 vCPUs (AMD EPYC).", "search of the dopant's sites with the learned potential PET-MAD (158 atoms): 605 s on 16 vCPUs (AMD EPYC).", "r²SCAN single point in our DFT code, 24 runs (2 to 159 atoms): 4 to 422 s each on 16 vCPUs (AMD EPYC).", "HSE06 single point in our DFT code, 9 runs (2 to 159 atoms): 7 to 267 s each on 16 vCPUs (AMD EPYC).", "HSE06 single point in our DFT code, 5 runs (158 to 159 atoms): 108 to 158 s each on 32 vCPUs (AMD EPYC).", "r²SCAN relaxation in our DFT code, 4 runs (632 to 633 atoms): 343 to 1,045 s each on 60 vCPUs (Intel Xeon).", "r²SCAN single point in our DFT code, 4 runs (632 to 633 atoms): 129 to 514 s each on 32 vCPUs (AMD EPYC).", "r²SCAN band edges of a bulk crystal in our DFT code, 2 runs (2 atoms): 4 to 5 s each on 16 vCPUs (AMD EPYC).", "HSE06 band edges of a bulk crystal in our DFT code (2 atoms): 6 s on 16 vCPUs (AMD EPYC)."]}